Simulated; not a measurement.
{"formula": "CaIrB", "space_group": "P-6m2", "property": "plasma frequency and Fermi velocity", "method": {"name": "r²SCAN", "program": "The DFT code and BoltzTraP2 26.3.1", "known_error": "In our tests on 28 metals, its plasma frequencies missed the measured ones by 13% in the median and were mostly too high, most of all in the magnets Fe and FeSn, at 1.7 and 2.6 times the measured."}, "notes": ["BoltzTraP2 interpolated the bands from 5103 irreducible k-points. The sums over the Fermi surface are at 300 K, without spin–orbit coupling. The plasma frequency is Drude's, unscreened. All electrons are taken to have one mean free path λ, which isn't calculated. Correlations that make electrons heavier are left out."], "caution": "The crystal's structure or ground state is in some doubt; see the notes after the results.", "structure": {"cell": {"a": 3.578, "c": 4.536}, "sites": [["Ca", "1a", 0, 0, 0], ["Ir", "1d", "1/3", "2/3", 0.5], ["B", "1f", "2/3", "1/3", 0.5]], "relaxed_in": "r²SCAN", "starting_structure": "a calculated one from the Alexandria database"}, "values": {"plasma_frequency_eV": 5.12, "rms_fermi_velocity_1e5_m_per_s": 7.12, "resistivity_times_mean_free_path_1e-16_ohm_m2": 15.2, "lowest_plasma_frequency_eV": 2.71, "highest_plasma_frequency_eV": 5.97, "resistivity_times_mean_free_path_along_best_axis_1e-16_ohm_m2": 12.0, "resistivity_times_mean_free_path_along_worst_axis_1e-16_ohm_m2": 32.5}, "ground_state": {"method": "r²SCAN", "program": "dft", "energy_above_hull_meV_per_atom": 40, "magnetic_order": "none"}, "notes_on_the_results": {"notes": ["The plasma frequency is 5.97 eV in the ab plane and 2.71 along c, with a root mean square of 5.12. On their own k-mesh, these sums have 0.33 states per eV and atom at the Fermi level.", "The resistivity times λ is 12.0 × 10⁻¹⁶ Ω m² in the ab plane and 32.5 along c, with a harmonic mean of 15.2.", "The remaining notes are on the crystal's structure and ground state.", "Another structure of this formula, one from Alexandria in space group Cmce, lies 23 meV per atom below the crystal."]}, "run_times": {"this_property": ["r²SCAN single point with band energies, 7 runs (3 atoms, 1,089 k-points): from 8 s (bands at 126 k-points) to 17 s (bands at 320 k-points) on 4 vCPUs (Intel Xeon), summing to 87 s.", "r²SCAN single point with band energies, 3 runs (3 atoms, 1,089 k-points): from 7 s (bands at 2,551 k-points) to 13 s (bands at 1,905 k-points) on 16 vCPUs, summing to 32 s.", "BoltzTraP2, band interpolation and Boltzmann transport, 4 runs (3 atoms, 2 bands): from 7 s (126 irreducible k-points) to 35 s (1,905 irreducible k-points) on 4 vCPUs (AMD EPYC), summing to 57 s.", "BoltzTraP2, band interpolation and Boltzmann transport (3 atoms, 2 bands, 5,103 irreducible k-points): 2.8 min on 32 vCPUs (AMD EPYC).", "Together these used 1.8 vCPU-hours."]}}